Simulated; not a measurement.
{"formula": "Rb2LiVBr6", "space_group": "C2/m", "property": "magnetic ordering temperature, exchange couplings and magnons", "method": {"name": "r²SCAN+U+rVV10 (U = 1 eV on V) fit to collinear orders' energies, with a classical Monte Carlo", "program": "The DFT code and UppASD 6.0.2", "known_error": "On oxides and fluorides with a U it was mostly too low, and came within a quarter of the measured ordering temperature for 7 of 9 in our first test but only 1 of 11 in a second, where it gave 0.1 to 2 times the measured one, and it was far too high for a ferromagnetic iodide."}, "notes": ["These values belong to the calculated collinear order, which may well not be the real one, and another order would have others.", "The couplings are from the energies of collinear orders, with the relaxed crystal held. 15 runs were made, in cells of up to 40 atoms. The k-meshes have 8 to 18 points.", "The Curie–Weiss temperature is much rougher than an ordering temperature, and can have the wrong sign where couplings compete.", "A coupling's neighbours are the number of such pairs that an atom of its first site has, on average.", "With the same couplings, quantum spins S would have mean-field and Curie–Weiss temperatures (S + 1)/S times as large as these classical ones.", "With a U the couplings and magnons may still be too strong. Classical spins order too low, which can hide that in the temperature.", "The remaining notes are on the crystal's structure and ground state.", "In our tests on five chlorides and bromides, the gap in r²SCAN with a U was up to 1.5 eV too narrow.", "r²SCAN+U+rVV10 can choose the wrong magnetic order, or give one to a crystal that really has none.", "With a U, an order of the d orbitals can distort a crystal far more than it really does."], "caution": "Some of these results are doubtful; see the notes after them.", "structure": {"cell": {"a": 12.657, "b": 7.33, "c": 6.323, "beta": 94.07}, "sites": [["Rb", "4i", 0.3307, 0, 0.2603], ["Li", "2a", 0, 0, 0], ["V", "2c", 0, 0, 0.5], ["Br", "4i", 0.1646, 0, 0.7613], ["Br", "8j", 0.0812, 0.2452, 0.2766]], "relaxed_in": "r²SCAN+U+rVV10 (U = 1 eV on V)", "starting_structure": "a calculated one, made by putting other elements into a structure from the Materials Project or the Crystallography Open Database and relaxing it with the learned potential PET-OMat"}, "values": {"neel_temperature_K": null, "mean_field_temperature_K": 4.5, "curie_weiss_temperature_K": -4.1, "model_keeps_the_order": null, "magnon_bandwidth_meV": null, "mean_spins_with_what_they_induce_μB": {"V": 2.0}, "chief_couplings": [{"pair": "V–V", "distance_Å": 6.32, "neighbours": 2, "spins": "opposed", "J_meV": -0.49}, {"pair": "V–V", "distance_Å": 7.31, "neighbours": 4, "spins": "half opposed", "J_meV": 0.02}, {"pair": "V–V", "distance_Å": 7.33, "neighbours": 2, "spins": "opposed", "J_meV": -0.09}]}, "ground_state": {"method": "r²SCAN+U+rVV10", "program": "dft", "energy_above_hull_meV_per_atom": 0, "magnetic_order": "antiferromagnetic"}, "notes_on_the_results": {"notes": ["They are fitted to E = −Σ J e·e over pairs of unit vectors, so a positive J favours parallel spins. There are 6 couplings, out to 9.4 Å, which take in those of longer bonds. Of the couplings, 2 are too small to tell from none, and taken as none. The fit misses the energies by 0.00 meV per spin, where those energies span 1.2 meV per spin.", "All of one atom's couplings add up to: V +1.15 meV. In such a sum each counts as positive where it favours this order. In the model, parallel spins lie 1.1 meV per spin above this order, with the structure held.", "Cooled in UppASD, the model ends in another collinear order, under 0.01 meV per spin below this order. That gain is 0.2% of the cooled state's energy. In that state the V–V pairs at 7.31 Å that are opposed in this order have a mean cosine of +1.00, and the V–V pairs at 7.31 Å that are parallel in this order have a mean cosine of −1.00. The gain is under twice what the fit misses its own energies by, so it doesn't show which state is really lower.", "In a classical Monte Carlo (UppASD) the cooled state orders at 1.1 K, against 4.5 K in mean field. Since that state isn't the collinear order that was calculated, only the mean-field figure, which is nearly the same for both, is given as a value. In two directions or three the order has next to no stiffness against a slow twist, since its couplings are weak there, or cancel. The Monte Carlo's figure then rests on what little holds the order together, and on the shape of the sample that was simulated, so it isn't given as a value. Whether and where the real crystal orders would also depend on quantum fluctuations and on the anisotropy, which is left out.", "The remaining notes are on the crystal's structure and ground state.", "The crystal's relaxation began in space group P-3m1 with 10 atoms in the primitive cell, and didn't keep that symmetry."]}, "run_times": {"this_property": ["r²SCAN+U+rVV10 single point, 15 runs (spin-polarised): from 14 s (20 atoms, 18 k-points) to 59 s (40 atoms, 12 k-points) on 16 vCPUs (Intel Xeon), summing to 9.2 min.", "UppASD, classical Heisenberg Monte Carlo temperature scan with the model's ground state and spin waves (2 spins and 8 couplings per cell, supercells of some thousands of spins): 44 s on 16 vCPUs (AMD EPYC).", "Together these used 2.7 vCPU-hours."]}}